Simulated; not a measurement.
{"material": "amorphous SiO₂", "defect": "Ag in place of Si", "method": "These results are calculated by density functional theory, in the hybrid HSE06 unless a key names another functional. The film is modelled by 6 periodic cells, with no surface, which were chosen from 12 for a low energy, a wide gap and few dangling bonds. First the learned potential PET-MAD-S 1.6 quenched them from the melt at about 80 K/ps, with springs to keep hot anions from pairing. r²SCAN then aged each by keeping whichever of over 100 local disturbances lowered it, and r²SCAN+rVV10 relaxed it to zero stress. Plain r²SCAN then relaxed its atoms once more. Each site is a random Si atom of a cell. The film only relaxes about the defect, and isn't melted or annealed with it, so an impurity that was there during growth may be bonded otherwise. Our plane-wave PAW DFT code relaxed each charge at fixed volume and spin, first in r²SCAN (500 eV) from distorted starts and from the neighbouring charges' structures, and then in HSE06 (450 eV) from the best of those, at the k-point (¼, ¼, ¼), with Γ too for the band edges. Spin–orbit coupling and zero-point motion are left out. Charged cells have Kumagai and Oba's correction, and vertical levels that of Gake et al., both in our own code, with the film's dielectric constants from perturbation theory in r²SCAN, at Γ in one to three of its cells. A carrier that is trapped away from the defect gets a point charge of its own, even in a neutral cell. Where such a neutral has one pair and no spin, the defect's point charge is shifted by the dipole of the ions' moves. With a distant carrier the correction is rough, and can be off by more than the error stated below.", "known_error": "In our tests, mostly on vacancies, H and main-group guests in oxides and nitrides, a site's thermodynamic level in HSE06 moved by 0.05 eV in VASP at the same structures (root mean square), by 0.2 in a cell four times as large, and by 0.2 with 60% more starts, which moved a mean of six sites by 0.1. Most hardly moved, and a few by 1 eV or more. Those starts moved HSE06's vertical levels by 0.4 eV, and formation energies in both HSE06 and r²SCAN by 0.2, apart from two sites in Si₃N₄. Where we compared them, HSE06's gaps of such cells lay from about 1.5 eV under measured ones (SiO₂ and AlN) to about 1 over (Nb₂O₅), so whether a level near an edge is in a real film's gap isn't settled.", "check_against_measurements": "In HSE06, eleven vertical levels in amorphous oxides were 0.9 eV from measured absorption, photoemission and detrapping energies (root mean square), which misses our bar of 0.6, though an absorption also has the attraction that these leave out. The error in a change was 1.2 eV, against 2.1 for predicting none. HSE06's thermodynamic levels in two silicate glasses failed against redox potentials in melts: under 80% of pairs were in order, and changes were worse than predicting none. A melt compensates each charge and these cells don't, and the errors follow the defect's charge, by about 1 eV for each unit.", "warnings": ["Some of these results are doubtful; see the notes after them."], "definitions": "A level is the Fermi level at which two relaxed charges are equal in energy, whatever barrier lies between them. A vertical level keeps the atoms of its first charge, and has no attraction between electron and hole. Each method's edges are its own highest filled and lowest empty levels of the same cell with nothing added. They can be tail states, and they and the film's own traps can lie on the miscoordinated atoms that a fast quench leaves. U is the level at which a charge gains an electron less that at which it loses one. It is given only at sites where every carrier is on or beside the defect, and the spin on the Ag changes in both steps with no bond between anions made or broken, so its mean needn't be the difference of the mean levels. A carrier counts as spread if under about half of it lies in a sphere of 15 atoms' volume. So small a cell can't hold a shallow, hydrogen-like state. A state with no unpaired electron is spin-restricted. Some vertical levels' final states were also tried with two unpaired electrons, of parallel or opposed spins, and the lowest that is on or beside the defect counts. Each method has its own state of each charge, which is the lowest that it found before any correction, except that one with a spread carrier has to be 0.7 eV lower to count, and one with a carrier trapped elsewhere 0.5 eV. Charges that weren't tried can be lower, as the film itself can trap further carriers. A bond is any contact within 0.45 Å of the covalent radii's sum that no third atom bridges at over 80°. But two cations, or two anions, that have two N or O neighbours in common count as bonded only if they share a filled orbital near the gap. Formation energies have the Fermi level at the method's own valence edge, and exchange atoms with fcc Ag and Si. They leave out what the glass itself gained, where undoing the defect shows a gain. If the Ag held all the change, its formal valence would be the charge plus 4.", "charges_tried": ["0", "−1", "−2"], "charges_left_out_as_too_large_for_the_cell": ["−3"], "sites": 6, "levels": [{"charges": "0/−1", "above_valence_edge_in_hse06_ev": {"mean": 2.43, "standard_deviation": 0.62, "sites": 6}, "below_conduction_edge_in_hse06_ev": {"mean": 5.06, "standard_deviation": 0.63, "sites": 6}, "above_valence_edge_by_site_in_hse06_ev": [2.49, 1.92, 1.99, 2.57, 3.57, 2.07], "above_valence_edge_in_r2scan_ev": {"mean": 1.62, "standard_deviation": 0.36, "sites": 6}, "notes_on_hse06": ["At 5 of the 6 sites the spin changes on the atoms beside the Ag, and hardly on the Ag itself."]}, {"charges": "−1/−2", "above_valence_edge_in_hse06_ev": {"mean": 4.71, "standard_deviation": 0.46, "sites": 6}, "below_conduction_edge_in_hse06_ev": {"mean": 2.78, "standard_deviation": 0.46, "sites": 6}, "above_valence_edge_by_site_in_hse06_ev": [4.52, 4.86, 5.48, 4.27, 4.3, 4.85], "above_valence_edge_in_r2scan_ev": {"mean": 4.06, "standard_deviation": 0.43, "sites": 6}}], "vertical_levels": [{"from_charge": "0", "to_charge": "−1", "above_valence_edge_in_hse06_ev": {"mean": 3.63, "standard_deviation": 0.56, "sites": 6}, "below_conduction_edge_in_hse06_ev": {"mean": 3.86, "standard_deviation": 0.57, "sites": 6}, "above_valence_edge_by_site_in_hse06_ev": [3.87, 2.98, 3.42, 3.93, 4.47, 3.12]}, {"from_charge": "−1", "to_charge": "0", "above_valence_edge_in_hse06_ev": {"mean": 1.13, "standard_deviation": 0.15, "sites": 6}, "below_conduction_edge_in_hse06_ev": {"mean": 6.36, "standard_deviation": 0.15, "sites": 6}, "above_valence_edge_by_site_in_hse06_ev": [1.23, 0.98, 0.95, 1.31, 1.22, 1.11]}, {"from_charge": "−1", "to_charge": "−2", "above_valence_edge_in_hse06_ev": {"mean": 6.17, "standard_deviation": 0.55, "sites": 6}, "below_conduction_edge_in_hse06_ev": {"mean": 1.32, "standard_deviation": 0.54, "sites": 6}, "above_valence_edge_by_site_in_hse06_ev": [5.9, 6.54, 6.99, 5.76, 5.52, 6.32]}, {"from_charge": "−2", "to_charge": "−1", "above_valence_edge_in_hse06_ev": {"mean": 3.39, "standard_deviation": 0.34, "sites": 6}, "below_conduction_edge_in_hse06_ev": {"mean": 4.1, "standard_deviation": 0.34, "sites": 6}, "above_valence_edge_by_site_in_hse06_ev": [3.34, 3.19, 4.05, 3.18, 3.14, 3.45]}], "states_in_hse06": [{"charge": "0", "sites_by_where_its_carriers_lie": {"on or beside the defect": 6}, "sites_where_it_is_the_lowest_of_the_charges_tried_somewhere_in_the_gap": 6, "sites_by_unpaired_electrons": {"1": 6}, "sites_by_element_with_most_spin": {"O": 5, "Ag": 1}, "sites_with_a_new_bond_between_anions": {"O–O": 1}, "spin_on_the_added_Ag_where_the_state_has_unpaired_electrons": {"mean": 0.14, "standard_deviation": 0.22, "sites": 6}, "bonds_of_the_added_Ag": {"O": {"mean_number": 3.5, "mean_length_angstrom": 1.97}}, "formation_energy_in_r2scan_ev": {"mean": 12.14, "standard_deviation": 0.39, "sites": 6}}, {"charge": "−1", "sites_by_where_its_carriers_lie": {"on or beside the defect": 6}, "sites_where_it_is_the_lowest_of_the_charges_tried_somewhere_in_the_gap": 6, "sites_by_unpaired_electrons": {"0": 6}, "bonds_of_the_added_Ag": {"O": {"mean_number": 3.8, "mean_length_angstrom": 1.96}}, "formation_energy_in_r2scan_ev": {"mean": 13.76, "standard_deviation": 0.23, "sites": 6}}, {"charge": "−2", "sites_by_where_its_carriers_lie": {"on or beside the defect": 6}, "sites_where_it_is_the_lowest_of_the_charges_tried_somewhere_in_the_gap": 6, "sites_by_unpaired_electrons": {"1": 6}, "sites_by_element_with_most_spin": {"Ag": 5, "O": 1}, "spin_on_the_added_Ag_where_the_state_has_unpaired_electrons": {"mean": 0.53, "standard_deviation": 0.07, "sites": 6}, "bonds_of_the_added_Ag": {"O": {"mean_number": 3.8, "mean_length_angstrom": 2.11}}, "formation_energy_in_r2scan_ev": {"mean": 17.83, "standard_deviation": 0.53, "sites": 6}}], "film": {"cells": 6, "atoms_in_a_cell": {"O": 72, "Si": 36}, "atoms_of_all_its_cells_by_number_of_bonds_in_r2scan": {"O": {"2": 432}, "Si": {"4": 216}}, "density_in_r2scan_rvv10_g_per_cm3": 2.26, "static_dielectric_constant_in_r2scan": 3.8, "electronic_dielectric_constant_in_r2scan": 2.14, "gap_in_hse06_ev": 7.49, "gap_in_r2scan_ev": 6.37, "cells_found_to_trap_one_hole_stably_with_nothing_added_in_hse06": "2 of 6", "cells_found_to_trap_one_electron_stably_with_nothing_added_in_hse06": "1 of 6"}, "notes_on_the_results": {"warnings": ["HSE06 often shares a hole between two O in silica, as at five of our six sites of Al there, where spin resonance finds it on one."]}, "run_times": ["a batch of r²SCAN relaxations in our DFT code, 93 runs (108 atoms): 15 to 1,466 s each on 16 vCPUs (AMD EPYC, Intel Xeon).", "a batch of r²SCAN single points in our DFT code, 6 runs (108 atoms): 9 to 12 s each on 16 vCPUs (AMD EPYC).", "a batch of HSE06 relaxations in our DFT code, 30 runs (108 atoms): 73 to 4,642 s each on 16 vCPUs (AMD EPYC).", "a batch of HSE06 single points in our DFT code, 12 runs (108 atoms): 28 to 887 s each on 16 vCPUs (AMD EPYC).", "a further HSE06 single point in our DFT code, with no result, 2 runs (108 atoms): 4 s each on 8 vCPUs (Intel Xeon).", "a further HSE06 single point in our DFT code, 7 runs (108 atoms): 324 to 1,669 s each on 8 vCPUs (Intel Xeon)."]}